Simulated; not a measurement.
{"formula": "Y2FeAlC", "space_group": "P4/mmm", "property": "electric field gradients and quadrupole couplings", "method": {"name": "r²SCAN", "program": "dft", "known_error": "In our tests on 74 crystals, none a known magnet or with a U, 83 quadrupole couplings lay typically 10% from the measured ones, but small ones can be far off, and in four salts with nearly degenerate d orbitals Fe's Mössbauer splittings were mostly 1.6 to 3 times too large."}, "notes": ["The gradients are for atoms at rest. Vzz is the tensor's principal value of largest size. A coupling is the size of eQVzz/h, for the isotope's tabulated quadrupole moment Q (Stone, IAEA, INDC(NDS)-0833, 2021).", "The gradients are those of the magnetic state, whose order, uneven filling of the orbitals or slight distortion can give a site a gradient or an asymmetry that the structure's symmetry forbids. Where it makes a site's atoms differ, the largest is given. An NQR line leaves out the hyperfine field of that order, which would split it.", "The remaining notes are on the crystal's structure and ground state.", "r²SCAN puts the magnetic metals Cr, Fe and Co too low in energy beside many of their compounds, so one that has been made can seem unstable, most of all where that element is among its competing phases.", "r²SCAN can give a metal moments that are too large, or that the real one lacks, and can choose the wrong order."], "caution": "Some of these results are doubtful; see the notes after them.", "values": {"sites": {"Y": {"Vzz_1e21_V_per_m2": -14.3, "asymmetry": 0.35}, "Fe": {"Vzz_1e21_V_per_m2": -10.0, "asymmetry": 0.0}, "Al": {"Vzz_1e21_V_per_m2": 0.19, "asymmetry": 0.0, "Vzz_axis": "along c", "isotope": "27Al", "quadrupole_coupling_size_MHz": 0.667, "highest_NQR_line_MHz": 0.2}, "C": {"Vzz_1e21_V_per_m2": -1.99, "asymmetry": 0.0}}}, "structure": {"cell": {"a": 4.999, "c": 3.759}, "sites": [["Y", "2e", 0, 0.5, 0.5], ["Fe", "1a", 0, 0, 0], ["Al", "1c", 0.5, 0.5, 0], ["C", "1b", 0, 0, 0.5]], "relaxed_in": "r²SCAN", "starting_structure": "a calculated one from the Open Quantum Materials Database"}, "ground_state": {"method": "r²SCAN", "program": "dft", "energy_above_hull_meV_per_atom": 77, "magnetic_order": "antiferromagnetic"}, "notes_on_the_results": {"notes": ["At Al, a coarser mesh of k-points changes the gradient by 7%.", "By Löwdin's projections, Al's p orbital along the axis of Vzz holds 0.78 electrons, and the two across it 0.86 each on average. These counts move charge from anions to cations, so they compare only between sites with like neighbours, and to about 0.03 electron. In our tests an imbalance of under 0.2 electron followed the gradient poorly.", "At Y, Fe and C, a coarser mesh of k-points may change the gradient by up to a quarter, or by 0.04 × 10²¹ V/m² where it is small."]}, "run_times": {"this_property": ["r²SCAN single point with electric field gradients, 2 runs (10 atoms, spin-polarised): 15 s (972 k-points) and 28 s (2,268 k-points) on 16 vCPUs (AMD EPYC).", "r²SCAN single point (10 atoms, 490 k-points, spin-polarised): 14 s on 16 vCPUs (AMD EPYC).", "Together these used 15 vCPU-minutes."]}}